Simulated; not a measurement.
{"formula": "SrCaRu2Si2", "space_group": "P4mm", "property": "orbital make-up of the electronic states", "method": {"name": "r²SCAN, with Löwdin's projections of the states", "program": "our DFT code", "known_error": "In our tests on 61 crystals, our DFT code and VASP agreed within 0.05 eV on a centre and 1 point on a share nine times in ten, but another choice of orbitals often changes a share by 10 to 60% of itself, and typically moves a centre by 0.1 eV, or by 0.3 for an early metal's d and 0.7 for a metal's p."}, "notes": ["Our DFT code projects the states on free atoms' orbitals, made orthogonal by Löwdin's method, and our own script averages over energy, so counts and shares are approximate.", "A shell's centre is the mean energy of the middle 80% of its filled states, over all its element's atoms, and its marks are the means around their 10% and 90% points. Its count includes its share of the bonds, so a formally empty shell has one too.", "Energies are from the Fermi level, and states are counted down to −12 eV, or −17 for Si 3p. A shell may have gaps between its marks, so its centre is a mean and needn't be a level. Weight in a distant band can pull a mark far out, and the centre too.", "Densities of states are of both spins, and are converged to about 5%, except beside narrow peaks and in dips. Those at the Fermi level are averaged over about 0.1 eV, so beside a steep edge they take in its tail.", "The rest of the states lies in shells that aren't named, such as most elements' outer s, or in no orbital, as between the atoms. Most metals' empty p shells aren't projected on, so their neighbours' counts and shares take in part of that weight.", "The empty d shells of Sr and Ca are projected on for the shares, and not for the counts.", "The d shells of Sr and Ca are wide enough to take in part of the neighbours' states, so their weight at the Fermi level can be too high."], "values": {"filled_shells": {"Ru 4d": {"electrons_per_atom": 7.7, "centre_eV": -2.41, "lower_mark_eV": -4.8, "upper_mark_eV": -0.8}, "Si 3p": {"electrons_per_atom": 3.1, "centre_eV": -3.09, "lower_mark_eV": -4.7, "upper_mark_eV": -0.8}}, "states_at_the_fermi_level_per_eV_per_atom": 0.32, "mean_states_per_eV_per_atom_in_ranges_from_the_fermi_level": {"−1.5 to 0 eV": 0.78, "−0.3 to 0 eV": 0.37, "0 to 0.3 eV": 0.32, "0 to 1.5 eV": 0.49}, "shares_at_the_fermi_level_percent": {"Ru 4d": 36, "Si 3p": 28, "Sr 4d": 15, "Ca 3d": 7, "the rest": 14}, "states_at_the_fermi_level_per_eV_per_atom_of_its_element": {"Sr 4d": 0.28, "Ca 3d": 0.14, "Ru 4d": 0.35, "Si 3p": 0.26}}, "structure": {"cell": {"a": 4.273, "c": 7.052}, "sites": [["Sr", "1a", 0, 0, 0], ["Ca", "1b", 0.5, 0.5, 0.3704], ["Ru", "2c", 0.5, 0, 0.6669], ["Si", "1a", 0, 0, 0.5143], ["Si", "1b", 0.5, 0.5, 0.8237]], "relaxed_in": "r²SCAN", "starting_structure": "a calculated one from the Open Quantum Materials Database"}, "ground_state": {"method": "r²SCAN", "program": "our DFT code", "energy_above_hull_meV_per_atom": 8, "magnetic_order": "none"}, "notes_on_the_results": {"notes": ["Within 1.5 eV of the Fermi level the density of states, per eV and atom and averaged over about 0.1 eV, is highest (1.54) at −0.95 eV. It stays above half of that from −1.13 to −0.68 eV. Within 1.5 eV of the Fermi level it is lowest (0.29) at +0.05 eV."]}, "run_times": {"this_property": ["Our DFT code, r²SCAN single point with density of states, 2 runs (6 atoms, 320 k-points, 2,250-point k-mesh for the density of states): 50 to 52 s each on 4 vCPUs (AMD EPYC).", "Of these, the runs added for the analysis of the shells (methods run: r²SCAN) used 3.5 vCPU-minutes.", "Of these, the runs added for the analysis of the Fermi level (methods run: r²SCAN) used 3.3 vCPU-minutes.", "A calculation may also rest on runs that weren't added for it."]}}